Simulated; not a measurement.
{"pair": "Be–Te", "atomic_numbers": [4, 52], "series": ["Short-range repulsion between Be and another atom", "Short-range repulsion between Te and another atom"], "about": "The energy of two neutral atoms as they're pushed together, over that of the separate atoms in the same method. It sets how an ion scatters and slows in plasma etching, sputtering and implantation. Each value is that of the lowest electronic state found with the nuclei at rest. A real collision can be too fast to stay in that state, and can eject electrons, and in a solid the neighbours change the last few eV.", "method": "All-electron calculations in PySCF, spin-unrestricted, with scalar relativity (spin-free X2C), Gaussian nuclei, density fitting and no spin–orbit coupling. The basis is Dyall's uncontracted all-electron triple-zeta one, to which we added even-tempered diffuse functions, and d and f functions in its gaps. It has no counterpoise correction. Of the functionals, r²SCAN is the main one, and only ωB97M-V has a term for dispersion.", "search": "At each distance r²SCAN searched the spins and the numbers of filled σ, π, δ and φ orbitals, in the like double-zeta basis, with real orbitals and the symmetry C2v. It moved one electron at a time, tried the neighbouring distances' configurations and orbitals, and tried opposite spins on the two atoms. The other methods ranked up to twelve of its configurations within 2 eV of its lowest, in that basis. Its own lowest few and each of theirs were then run in the triple-zeta basis, where each method gives its lowest. They all start from r²SCAN's orbitals, so they can miss a state that it puts higher or lacks, as where Hartree–Fock would part the two spins further, or slide into another of the same symmetry. No solution's stability was tested, so one may be a saddle point, and too high. For each free atom, up to eight within 2 eV were run in every method. A d-block atom was also run from every high-spin filling of its s and d orbitals, and of their hybrids. Under about 100 eV, Hartree–Fock then made a like search of its own for the pair, and gives the lower of its two results. MP2 and CCSD(T) weren't run on that search's states.", "correlated_methods": "CCSD(T) is unrestricted MP2 in the triple-zeta basis, plus the difference between CCSD(T) and MP2 in the double-zeta one, without its highest empty orbitals. For the pair it's the lowest over the configurations that are lowest in r²SCAN, ωB97M-V or MP2. A run with an amplitude over 0.6 has broken down, and isn't counted, for the pair or for an atom. CCSD(T) also needs the same Hartree–Fock determinant in both bases. So under 100 eV it isn't given where a jump in the difference between their MP2 correlation energies suggests otherwise, as at about 0.2% of points. MP2 and CCSD(T) correlate the outer 28 of the 56 electrons, and are given only at distances where a gap still lies between those and the rest. In MP2 tests of four heavy pairs that freeze shallow shells, that raised the repulsion by up to 4% at 20 to 110 eV, and by up to 16% at a few eV.", "formulas": "ZBL, Kr–C and Molière aren't calculations of this pair. They're the general screened Coulomb formulas that simulators of sputtering and implantation use, with the last two on Firsov's screening length, as in SDTrimSP's manual (Mutzke et al., report IPP 2019-02).", "numerical_checks": "A sample of 89 pairs was searched again, about twice as widely. Atoms with open d shells are the hardest to search, and there is one such atom in 39 of those pairs, and two in 14. Of the sample's 1845 distances, the second search was over 0.05 eV lower at 5 (at worst by 0.08 eV, for Mg–La at 2.2 Å, or 4% of its energy of 2.11 eV), and the first at 4 (at worst by 0.12 eV, for Br–Zr at 2 Å, or 7.1% of its energy of -1.67 eV). At 24 test geometries of 12 pairs, a much finer grid, exact integrals on the same density, and dropping fewer nearly dependent functions each moved r²SCAN's repulsion by at most 0.004 eV, and at most 0.7%.", "lab_check": "This sort of pair hasn't been checked against measurements, which we have only for pairs of noble gases. Pairs of noble gases missed our check against 26 curves of 14 pairs, which were fitted to the scattering of fast beams between 1954 and 1974, and mostly come from one review (Leonas, Sov. Phys. Usp. 15, 266 (1973)). At the middles of those curves, from 0.4 to 78 eV, r²SCAN's closest approach is off by a mean 5.4% (the mark was 5%, the signed mean is +3.7% and the worst 13%), CCSD(T)'s by 5.4% and the ZBL formula's by 9.7%. In its changes between pairs, of a mean 0.61 Å, r²SCAN is off by 21% (the mark was a third), with the right sign in 219 of the 222 over 0.1 Å.", "free_atoms_in_r²SCAN": {"Be": {"spin": 0, "highest_filled_level_eV": -5.75}, "Te": {"spin": 2, "highest_filled_level_eV": -5.5}}, "energies_eV": [{"distance_Å": 0.125, "r²SCAN": 9499.0, "LDA": 9492.9, "PBE0": 9497.4, "ωB97M-V": 9499.3, "Hartree–Fock": 9503.3, "MP2": 9498.8, "CCSD(T)": 9499.5, "ZBL": 9778.6, "Kr–C": 9531.9, "Molière": 9129.3}, {"distance_Å": 0.15, "r²SCAN": 6936.3, "LDA": 6929.6, "PBE0": 6935.3, "ωB97M-V": 6936.7, "Hartree–Fock": 6943.7, "MP2": 6937.7, "CCSD(T)": 6938.3, "ZBL": 7090.5, "Kr–C": 6891.7, "Molière": 6612.8}, {"distance_Å": 0.2, "r²SCAN": 4098.9, "LDA": 4092.3, "PBE0": 4098.2, "ωB97M-V": 4099.5, "Hartree–Fock": 4106.4, "MP2": 4101.0, "CCSD(T)": 4101.8, "ZBL": 4096.7, "Kr–C": 3984.1, "Molière": 3853.1}, {"distance_Å": 0.25, "r²SCAN": 2589.3, "LDA": 2583.7, "PBE0": 2588.7, "ωB97M-V": 2589.7, "Hartree–Fock": 2595.3, "MP2": 2590.4, "CCSD(T)": 2591.2, "ZBL": 2569.4, "Kr–C": 2512.2, "Molière": 2470.4}, {"distance_Å": 0.3, "r²SCAN": 1709.8, "LDA": 1704.9, "PBE0": 1709.3, "ωB97M-V": 1710.0, "Hartree–Fock": 1714.8, "MP2": 1710.1, "CCSD(T)": 1710.8, "ZBL": 1702.6, "Kr–C": 1675.6, "Molière": 1689.9}, {"distance_Å": 0.35, "r²SCAN": 1180.7, "LDA": 1176.2, "PBE0": 1180.4, "ωB97M-V": 1181.0, "Hartree–Fock": 1185.4, "MP2": 1180.7, "CCSD(T)": 1181.4, "ZBL": 1174.9, "Kr–C": 1162.7, "Molière": 1210.3}, {"distance_Å": 0.4, "r²SCAN": 850.7, "LDA": 846.3, "PBE0": 850.4, "ωB97M-V": 851.1, "Hartree–Fock": 855.4, "MP2": 850.8, "CCSD(T)": 851.4, "ZBL": 836.9, "Kr–C": 831.2, "Molière": 896.1}, {"distance_Å": 0.45, "r²SCAN": 633.6, "LDA": 629.4, "PBE0": 633.5, "ωB97M-V": 634.2, "Hartree–Fock": 638.5, "MP2": 634.0, "CCSD(T)": 634.7, "ZBL": 611.5, "Kr–C": 608.4, "Molière": 679.8}, {"distance_Å": 0.5, "r²SCAN": 480.8, "LDA": 476.8, "PBE0": 480.8, "ωB97M-V": 481.5, "Hartree–Fock": 485.9, "MP2": 481.4, "CCSD(T)": 482.1, "ZBL": 456.4, "Kr–C": 454.1, "Molière": 525.3}, {"distance_Å": 0.6, "r²SCAN": 282.4, "LDA": 279.0, "PBE0": 282.3, "ωB97M-V": 283.0, "Hartree–Fock": 286.7, "MP2": 282.5, "CCSD(T)": 283.3, "ZBL": 267.4, "Kr–C": 265.1, "Molière": 326.2}, {"distance_Å": 0.7, "r²SCAN": 169.4, "LDA": 166.6, "PBE0": 169.3, "ωB97M-V": 169.8, "Hartree–Fock": 172.6, "MP2": 169.1, "CCSD(T)": 169.8, "ZBL": 164.9, "Kr–C": 162.7, "Molière": 209.8}, {"distance_Å": 0.8, "r²SCAN": 104.9, "LDA": 102.7, "PBE0": 105.0, "ωB97M-V": 105.3, "Hartree–Fock": 107.7, "MP2": 104.6, "CCSD(T)": 105.3, "ZBL": 105.7, "Kr–C": 103.7, "Molière": 138.2}, {"distance_Å": 0.9, "r²SCAN": 67.47, "LDA": 65.61, "PBE0": 67.54, "ωB97M-V": 67.85, "Hartree–Fock": 69.98, "MP2": 67.11, "CCSD(T)": 67.74, "ZBL": 69.75, "Kr–C": 68.11, "Molière": 92.64}, {"distance_Å": 1.0, "r²SCAN": 44.66, "LDA": 43.03, "PBE0": 44.75, "ωB97M-V": 45.03, "Hartree–Fock": 47.03, "MP2": 44.35, "CCSD(T)": 44.94, "ZBL": 47.14, "Kr–C": 45.79, "Molière": 62.9}, {"distance_Å": 1.1, "r²SCAN": 29.92, "LDA": 28.45, "PBE0": 30.01, "ωB97M-V": 30.27, "Hartree–Fock": 32.19, "MP2": 29.66, "CCSD(T)": 30.21, "ZBL": 32.49, "Kr–C": 31.35, "Molière": 43.15}, {"distance_Å": 1.2, "r²SCAN": 19.79, "LDA": 18.45, "PBE0": 19.86, "ωB97M-V": 20.13, "Hartree–Fock": 21.98, "MP2": 19.58, "CCSD(T)": 20.1, "ZBL": 22.78, "Kr–C": 21.78, "Molière": 29.85}, {"distance_Å": 1.3, "r²SCAN": 12.56, "LDA": 11.31, "PBE0": 12.62, "ωB97M-V": 12.88, "Hartree–Fock": 14.65, "MP2": 12.38, "CCSD(T)": 12.89, "ZBL": 16.21, "Kr–C": 15.3, "Molière": 20.8}, {"distance_Å": 1.4, "r²SCAN": 7.35, "LDA": 6.203, "PBE0": 7.404, "ωB97M-V": 7.658, "Hartree–Fock": 9.343, "MP2": 7.203, "CCSD(T)": 7.708, "ZBL": 11.69, "Kr–C": 10.85, "Molière": 14.57}, {"distance_Å": 1.5, "r²SCAN": 3.661, "LDA": 2.609, "PBE0": 3.722, "ωB97M-V": 3.974, "Hartree–Fock": 5.572, "MP2": 3.544, "CCSD(T)": 4.042, "ZBL": 8.539, "Kr–C": 7.756, "Molière": 10.27}, {"distance_Å": 1.6, "r²SCAN": 1.123, "LDA": 0.158, "PBE0": 1.199, "ωB97M-V": 1.454, "Hartree–Fock": 2.974, "MP2": 1.039, "CCSD(T)": 1.527, "ZBL": 6.309, "Kr–C": 5.577, "Molière": 7.264}, {"distance_Å": 1.8, "r²SCAN": -1.592, "LDA": -2.424, "PBE0": -1.482, "ωB97M-V": -1.21, "Hartree–Fock": 0.195, "MP2": -1.62, "CCSD(T)": -1.158, "ZBL": 3.554, "Kr–C": 2.927, "Molière": 3.678}, {"distance_Å": 2.0, "r²SCAN": -2.433, "LDA": -3.191, "PBE0": -2.298, "ωB97M-V": -2.004, "Hartree–Fock": -0.841, "MP2": -2.421, "CCSD(T)": -1.993, "ZBL": 2.078, "Kr–C": 1.559, "Molière": 1.886}], "closest_approach": {"about": "The turning point of a head-on collision with that energy in the centre-of-mass frame, by interpolating each method's energies.", "values": [{"energy_eV": 1, "distance_Å": {"r²SCAN": 1.606, "LDA": 1.56, "PBE0": 1.61, "ωB97M-V": 1.624, "Hartree–Fock": 1.72, "MP2": 1.602, "CCSD(T)": 1.627, "ZBL": 2.293, "Kr–C": 2.143, "Molière": 2.193}, "formulas'_errors_in_%_of_r²SCAN's_distance": {"ZBL": 42.8, "Kr–C": 33.4, "Molière": 36.5}, "of_the_methods_but_Hartree–Fock": {"spread_in_%_of_r²SCAN's_distance": 4.2, "against_ZBL": "all stop the atoms closer together"}}, {"energy_eV": 3, "distance_Å": {"r²SCAN": 1.522, "LDA": 1.487, "PBE0": 1.525, "ωB97M-V": 1.534, "Hartree–Fock": 1.599, "MP2": 1.519, "CCSD(T)": 1.537, "ZBL": 1.862, "Kr–C": 1.792, "Molière": 1.861}, "formulas'_errors_in_%_of_r²SCAN's_distance": {"ZBL": 22.3, "Kr–C": 17.7, "Molière": 22.2}, "of_the_methods_but_Hartree–Fock": {"spread_in_%_of_r²SCAN's_distance": 3.3, "against_ZBL": "all stop the atoms closer together"}}, {"energy_eV": 10, "distance_Å": {"r²SCAN": 1.345, "LDA": 1.323, "PBE0": 1.346, "ωB97M-V": 1.351, "Hartree–Fock": 1.386, "MP2": 1.342, "CCSD(T)": 1.352, "ZBL": 1.449, "Kr–C": 1.424, "Molière": 1.508}, "formulas'_errors_in_%_of_r²SCAN's_distance": {"ZBL": 7.8, "Kr–C": 5.9, "Molière": 12.1}, "of_the_methods_but_Hartree–Fock": {"spread_in_%_of_r²SCAN's_distance": 2.1, "against_ZBL": "all stop the atoms closer together"}}, {"energy_eV": 30, "distance_Å": {"r²SCAN": 1.099, "LDA": 1.087, "PBE0": 1.1, "ωB97M-V": 1.102, "Hartree–Fock": 1.119, "MP2": 1.097, "CCSD(T)": 1.102, "ZBL": 1.122, "Kr–C": 1.112, "Molière": 1.199}, "formulas'_errors_in_%_of_r²SCAN's_distance": {"ZBL": 2.1, "Kr–C": 1.1, "Molière": 9.0}, "of_the_methods_but_Hartree–Fock": {"spread_in_%_of_r²SCAN's_distance": 1.4, "against_ZBL": "all stop the atoms closer together"}}, {"energy_eV": 100, "distance_Å": {"r²SCAN": 0.811, "LDA": 0.806, "PBE0": 0.811, "ωB97M-V": 0.811, "Hartree–Fock": 0.817, "MP2": 0.81, "CCSD(T)": 0.811, "ZBL": 0.813, "Kr–C": 0.808, "Molière": 0.881}, "formulas'_errors_in_%_of_r²SCAN's_distance": {"ZBL": 0.3, "Kr–C": -0.3, "Molière": 8.6}, "of_the_methods_but_Hartree–Fock": {"spread_in_%_of_r²SCAN's_distance": 0.7, "against_ZBL": "all stop the atoms closer together"}}, {"energy_eV": 300, "distance_Å": {"r²SCAN": 0.588, "LDA": 0.586, "PBE0": 0.588, "ωB97M-V": 0.589, "Hartree–Fock": 0.591, "MP2": 0.588, "CCSD(T)": 0.589, "ZBL": 0.578, "Kr–C": 0.576, "Molière": 0.618}, "formulas'_errors_in_%_of_r²SCAN's_distance": {"ZBL": -1.8, "Kr–C": -2.1, "Molière": 5.1}, "of_the_methods_but_Hartree–Fock": {"spread_in_%_of_r²SCAN's_distance": 0.5, "against_ZBL": "all stop the atoms farther apart"}}, {"energy_eV": 1000, "distance_Å": {"r²SCAN": 0.3746, "LDA": 0.3739, "PBE0": 0.3746, "ωB97M-V": 0.3747, "Hartree–Fock": 0.3753, "MP2": 0.3746, "CCSD(T)": 0.3747, "ZBL": 0.3732, "Kr–C": 0.372, "Molière": 0.3812}, "formulas'_errors_in_%_of_r²SCAN's_distance": {"ZBL": -0.4, "Kr–C": -0.7, "Molière": 1.8}, "of_the_methods_but_Hartree–Fock": {"spread_in_%_of_r²SCAN's_distance": 0.2, "against_ZBL": "all stop the atoms farther apart"}}, {"energy_eV": 3000, "distance_Å": {"r²SCAN": 0.2333, "LDA": 0.2331, "PBE0": 0.2333, "ωB97M-V": 0.2334, "Hartree–Fock": 0.2336, "MP2": 0.2334, "CCSD(T)": 0.2334, "ZBL": 0.2326, "Kr–C": 0.2299, "Molière": 0.2271}, "formulas'_errors_in_%_of_r²SCAN's_distance": {"ZBL": -0.3, "Kr–C": -1.5, "Molière": -2.7}, "of_the_methods_but_Hartree–Fock": {"spread_in_%_of_r²SCAN's_distance": 0.1, "against_ZBL": "all stop the atoms farther apart"}}]}, "momentum_transfer_cross_section": {"about": "The classical scattering integral of 1 − cos θ over the impact area, at that energy in the centre-of-mass frame, by our own quadrature. A calculated curve counts only where it's positive, so the pair's attraction is left out. The nuclear stopping is the energy that the moving atom loses to one at rest, integrated over the impact area, and so is that area times half its loss in a head-on collision. It's for the elements' mean masses, and leaves out electronic stopping.", "values": [{"energy_eV": 100, "area_Å²": {"r²SCAN": 2.55, "LDA": 2.52, "PBE0": 2.56, "ωB97M-V": 2.56, "Hartree–Fock": 2.6, "MP2": 2.55, "CCSD(T)": 2.56, "ZBL": 2.56, "Kr–C": 2.53, "Molière": 2.99}, "formulas'_errors_in_%_of_r²SCAN's_area": {"ZBL": 0.1, "Kr–C": -1.0, "Molière": 17.1}, "nuclear_stopping": {"Be on Te": {"energy_in_the_laboratory_eV": 107, "eV_Å²": {"r²SCAN": 33.7, "ZBL": 33.7}}, "Te on Be": {"energy_in_the_laboratory_eV": 1516, "eV_Å²": {"r²SCAN": 477.0, "ZBL": 478.0}}}}, {"energy_eV": 300, "area_Å²": {"r²SCAN": 1.38, "LDA": 1.37, "PBE0": 1.38, "ωB97M-V": 1.38, "Hartree–Fock": 1.4, "MP2": 1.38, "CCSD(T)": 1.38, "ZBL": 1.35, "Kr–C": 1.34, "Molière": 1.57}, "formulas'_errors_in_%_of_r²SCAN's_area": {"ZBL": -2.6, "Kr–C": -3.3, "Molière": 13.8}, "nuclear_stopping": {"Be on Te": {"energy_in_the_laboratory_eV": 321, "eV_Å²": {"r²SCAN": 54.7, "ZBL": 53.3}}, "Te on Be": {"energy_in_the_laboratory_eV": 4548, "eV_Å²": {"r²SCAN": 775.0, "ZBL": 754.0}}}}, {"energy_eV": 1000, "area_Å²": {"r²SCAN": 0.613, "LDA": 0.61, "PBE0": 0.613, "ωB97M-V": 0.613, "Hartree–Fock": 0.616, "MP2": 0.613, "CCSD(T)": 0.614, "ZBL": 0.595, "Kr–C": 0.593, "Molière": 0.653}, "formulas'_errors_in_%_of_r²SCAN's_area": {"ZBL": -2.9, "Kr–C": -3.3, "Molière": 6.5}, "nuclear_stopping": {"Be on Te": {"energy_in_the_laboratory_eV": 1071, "eV_Å²": {"r²SCAN": 80.9, "ZBL": 78.5}}, "Te on Be": {"energy_in_the_laboratory_eV": 15159, "eV_Å²": {"r²SCAN": 1140.0, "ZBL": 1110.0}}}}, {"energy_eV": 3000, "area_Å²": {"r²SCAN": 0.252, "LDA": 0.251, "PBE0": 0.252, "ωB97M-V": 0.252, "Hartree–Fock": 0.252, "MP2": 0.252, "CCSD(T)": 0.252, "ZBL": 0.249, "Kr–C": 0.246, "Molière": 0.249}, "formulas'_errors_in_%_of_r²SCAN's_area": {"ZBL": -0.9, "Kr–C": -2.3, "Molière": -0.9}, "nuclear_stopping": {"Be on Te": {"energy_in_the_laboratory_eV": 3212, "eV_Å²": {"r²SCAN": 99.6, "ZBL": 98.7}}, "Te on Be": {"energy_in_the_laboratory_eV": 45476, "eV_Å²": {"r²SCAN": 1410.0, "ZBL": 1400.0}}}}]}, "electronic_states": {"about": "In r²SCAN. The screening is the energy as a share of the bare nuclei's repulsion. The spin is the excess of electrons with one spin over those with the other, or 2S. Where S² is well over S(S + 1), the determinant mixes several spin states, and its spin needn't be the true ground state's. Other methods' spins are given where their lowest configuration's differs. A dipole is positive if the second atom's end is. The next configuration's energy is over the lowest's, and is given only where one that was run lies within 1 eV. It has to differ in its numbers of σ, π, δ or φ electrons, or of doubly filled orbitals.", "values": [{"distance_Å": 0.125, "screening": 0.396, "electrons": "24 σ, 24 π, 8 δ", "spin": 2, "S²": 2.0, "highest_filled_level_eV": -2.23, "dipole_D": 3.02, "starts_tried": 12}, {"distance_Å": 0.15, "screening": 0.347, "electrons": "24 σ, 24 π, 8 δ", "spin": 0, "S²": 0.0, "highest_filled_level_eV": -1.2, "dipole_D": -0.92, "starts_tried": 12}, {"distance_Å": 0.2, "screening": 0.274, "electrons": "24 σ, 24 π, 8 δ", "spin": 0, "S²": 0.0, "highest_filled_level_eV": -7.78, "dipole_D": -0.47, "starts_tried": 5}, {"distance_Å": 0.25, "screening": 0.216, "electrons": "24 σ, 24 π, 8 δ", "spin": 0, "S²": 0.0, "highest_filled_level_eV": -7.27, "dipole_D": -0.38, "starts_tried": 5}, {"distance_Å": 0.3, "screening": 0.171, "electrons": "24 σ, 24 π, 8 δ", "spin": 0, "S²": 0.0, "highest_filled_level_eV": -6.53, "dipole_D": -0.53, "starts_tried": 5}, {"distance_Å": 0.35, "screening": 0.138, "electrons": "24 σ, 24 π, 8 δ", "spin": 0, "S²": 0.0, "highest_filled_level_eV": -5.82, "dipole_D": -1.0, "starts_tried": 5}, {"distance_Å": 0.4, "screening": 0.114, "electrons": "24 σ, 24 π, 8 δ", "spin": 0, "S²": 0.0, "highest_filled_level_eV": -5.23, "dipole_D": -1.73, "starts_tried": 5}, {"distance_Å": 0.45, "screening": 0.0952, "electrons": "24 σ, 24 π, 8 δ", "spin": 0, "S²": 0.0, "highest_filled_level_eV": -5.52, "dipole_D": -1.92, "starts_tried": 5}, {"distance_Å": 0.5, "screening": 0.0803, "electrons": "24 σ, 24 π, 8 δ", "spin": 0, "S²": 0.0, "highest_filled_level_eV": -7.76, "dipole_D": -0.97, "starts_tried": 5}, {"distance_Å": 0.6, "screening": 0.0566, "electrons": "24 σ, 24 π, 8 δ", "spin": 0, "S²": 0.0, "highest_filled_level_eV": -8.01, "dipole_D": 0.16, "starts_tried": 5}, {"distance_Å": 0.7, "screening": 0.0396, "electrons": "24 σ, 24 π, 8 δ", "spin": 0, "S²": 0.0, "highest_filled_level_eV": -7.76, "dipole_D": 0.69, "starts_tried": 5}, {"distance_Å": 0.8, "screening": 0.028, "electrons": "24 σ, 24 π, 8 δ", "spin": 0, "S²": 0.0, "highest_filled_level_eV": -7.16, "dipole_D": 0.97, "starts_tried": 5}, {"distance_Å": 0.9, "screening": 0.0203, "electrons": "24 σ, 24 π, 8 δ", "spin": 0, "S²": 0.0, "highest_filled_level_eV": -6.77, "dipole_D": 0.98, "starts_tried": 5}, {"distance_Å": 1.0, "screening": 0.0149, "electrons": "24 σ, 24 π, 8 δ", "spin": 0, "S²": 0.0, "highest_filled_level_eV": -6.56, "dipole_D": 0.64, "starts_tried": 5}, {"distance_Å": 1.1, "screening": 0.011, "electrons": "24 σ, 24 π, 8 δ", "spin": 0, "S²": 0.0, "highest_filled_level_eV": -6.49, "dipole_D": -0.01, "starts_tried": 5}, {"distance_Å": 1.2, "screening": 0.00793, "electrons": "24 σ, 24 π, 8 δ", "spin": 0, "S²": 0.0, "highest_filled_level_eV": -6.53, "dipole_D": -0.85, "starts_tried": 5}, {"distance_Å": 1.3, "screening": 0.00545, "electrons": "24 σ, 24 π, 8 δ", "spin": 0, "S²": 0.0, "highest_filled_level_eV": -6.64, "dipole_D": -1.66, "starts_tried": 6}, {"distance_Å": 1.4, "screening": 0.00344, "electrons": "24 σ, 24 π, 8 δ", "spin": 0, "S²": 0.0, "highest_filled_level_eV": -6.8, "dipole_D": -2.33, "starts_tried": 8}, {"distance_Å": 1.5, "screening": 0.00183, "electrons": "24 σ, 24 π, 8 δ", "spin": 0, "S²": 0.0, "highest_filled_level_eV": -6.64, "dipole_D": -2.83, "starts_tried": 8}, {"distance_Å": 1.6, "screening": 0.0006, "electrons": "24 σ, 24 π, 8 δ", "spin": 0, "S²": 0.0, "highest_filled_level_eV": -6.36, "dipole_D": -3.21, "starts_tried": 8}, {"distance_Å": 1.8, "screening": -0.000957, "electrons": "24 σ, 24 π, 8 δ", "spin": 0, "S²": 0.0, "highest_filled_level_eV": -5.95, "dipole_D": -3.77, "starts_tried": 8}, {"distance_Å": 2.0, "screening": -0.00162, "electrons": "24 σ, 24 π, 8 δ", "spin": 0, "S²": 0.0, "highest_filled_level_eV": -5.65, "dipole_D": -4.16, "spin_in_other_methods": {"Hartree–Fock": 2}, "next_configuration_eV": 0.78, "starts_tried": 8}]}, "convergence_with_the_basis": [{"distance_Å": 0.25, "r²SCAN_eV": {"double_zeta": 2595.0, "triple_zeta": 2589.3, "quadruple_zeta": 2588.5}, "triple_over_quadruple_in_%": 0.0}, {"distance_Å": 0.6, "r²SCAN_eV": {"double_zeta": 284.7, "triple_zeta": 282.4, "quadruple_zeta": 282.1}, "triple_over_quadruple_in_%": 0.1}, {"distance_Å": 1.1, "r²SCAN_eV": {"double_zeta": 30.3, "triple_zeta": 29.92, "quadruple_zeta": 29.85}, "triple_over_quadruple_in_%": 0.2}, {"distance_Å": 1.5, "r²SCAN_eV": {"double_zeta": 3.757, "triple_zeta": 3.661, "quadruple_zeta": 3.644}, "triple_over_quadruple_in_%": 0.5}], "against_VASP": {"about": "How close VASP's PAW files can come. These are other runs than those above: r²SCAN without spin and with Fermi smearing of 0.3 eV, for the pair and its atoms, so that both codes treat spin and occupations alike. The values are free energies. VASP had its PBE-made files, a cubic box of 11 Å and the stated cutoff. Its error is against PySCF with all electrons, and includes those of its frozen cores, its overlapping spheres, its cutoff and its box, and that of PySCF's basis. The box's reached 3.5% in tests with Cs, at 3 eV. VASP's error is given as a percentage only where the all-electron repulsion is over 3 eV. A null is a run that didn't converge or finish, as VASP's may not where its spheres overlap far.", "values": [{"distance_Å": 0.7, "all_electrons_eV": 169.3, "VASP_eV": {"Be and Te at 400 eV": 96.24, "Be_sv and Te at 400 eV": 71.26, "Be_sv_GW and Te_sv_GW at 900 eV": 180.9}, "error_in_%": {"Be and Te at 400 eV": -43.2, "Be_sv and Te at 400 eV": -57.9, "Be_sv_GW and Te_sv_GW at 900 eV": 6.8}}, {"distance_Å": 0.8, "all_electrons_eV": 104.9, "VASP_eV": {"Be and Te at 400 eV": 72.71, "Be_sv and Te at 400 eV": 49.33, "Be_sv_GW and Te_sv_GW at 900 eV": 113.2}, "error_in_%": {"Be and Te at 400 eV": -30.7, "Be_sv and Te at 400 eV": -53.0, "Be_sv_GW and Te_sv_GW at 900 eV": 7.9}}, {"distance_Å": 0.9, "all_electrons_eV": 67.46, "VASP_eV": {"Be and Te at 400 eV": 55.03, "Be_sv and Te at 400 eV": 37.73, "Be_sv_GW and Te_sv_GW at 900 eV": 73.39}, "error_in_%": {"Be and Te at 400 eV": -18.4, "Be_sv and Te at 400 eV": -44.1, "Be_sv_GW and Te_sv_GW at 900 eV": 8.8}}, {"distance_Å": 1.0, "all_electrons_eV": 44.65, "VASP_eV": {"Be and Te at 400 eV": 41.12, "Be_sv and Te at 400 eV": 30.43, "Be_sv_GW and Te_sv_GW at 900 eV": 47.46}, "error_in_%": {"Be and Te at 400 eV": -7.9, "Be_sv and Te at 400 eV": -31.8, "Be_sv_GW and Te_sv_GW at 900 eV": 6.3}}, {"distance_Å": 1.1, "all_electrons_eV": 29.91, "VASP_eV": {"Be and Te at 400 eV": 29.73, "Be_sv and Te at 400 eV": 24.22, "Be_sv_GW and Te_sv_GW at 900 eV": 30.82}, "error_in_%": {"Be and Te at 400 eV": -0.6, "Be_sv and Te at 400 eV": -19.0, "Be_sv_GW and Te_sv_GW at 900 eV": 3.0}}, {"distance_Å": 1.2, "all_electrons_eV": 19.78, "VASP_eV": {"Be and Te at 400 eV": 20.42, "Be_sv and Te at 400 eV": 18.1, "Be_sv_GW and Te_sv_GW at 900 eV": 20.03}, "error_in_%": {"Be and Te at 400 eV": 3.2, "Be_sv and Te at 400 eV": -8.5, "Be_sv_GW and Te_sv_GW at 900 eV": 1.3}}, {"distance_Å": 1.3, "all_electrons_eV": 12.54, "VASP_eV": {"Be and Te at 400 eV": 13.1, "Be_sv and Te at 400 eV": 12.34, "Be_sv_GW and Te_sv_GW at 900 eV": 12.63}, "error_in_%": {"Be and Te at 400 eV": 4.5, "Be_sv and Te at 400 eV": -1.6, "Be_sv_GW and Te_sv_GW at 900 eV": 0.7}}, {"distance_Å": 1.4, "all_electrons_eV": 7.333, "VASP_eV": {"Be and Te at 400 eV": 7.662, "Be_sv and Te at 400 eV": 7.458, "Be_sv_GW and Te_sv_GW at 900 eV": 7.376}, "error_in_%": {"Be and Te at 400 eV": 4.5, "Be_sv and Te at 400 eV": 1.7, "Be_sv_GW and Te_sv_GW at 900 eV": 0.6}}, {"distance_Å": 1.5, "all_electrons_eV": 3.64, "VASP_eV": {"Be and Te at 400 eV": 3.802, "Be_sv and Te at 400 eV": 3.74, "Be_sv_GW and Te_sv_GW at 900 eV": 3.664}, "error_in_%": {"Be and Te at 400 eV": 4.4, "Be_sv and Te at 400 eV": 2.7, "Be_sv_GW and Te_sv_GW at 900 eV": 0.6}}, {"distance_Å": 1.6, "all_electrons_eV": 1.095, "VASP_eV": {"Be and Te at 400 eV": 1.17, "Be_sv and Te at 400 eV": 1.146, "Be_sv_GW and Te_sv_GW at 900 eV": 1.115}}, {"distance_Å": 1.8, "all_electrons_eV": -1.656, "VASP_eV": {"Be and Te at 400 eV": -1.633, "Be_sv and Te at 400 eV": -1.634, "Be_sv_GW and Te_sv_GW at 900 eV": -1.636}}]}, "run_times": ["a free atom's levels in PySCF, in r²SCAN and then Hartree–Fock, to choose its frozen core, 2 runs (1 atoms): 2 to 5 s each on 16 vCPUs (AMD EPYC).", "all-electron runs of a free atom in PySCF: a search of its configurations in r²SCAN, and then LDA, PBE0, ωB97M-V, Hartree–Fock, MP2 and CCSD(T), 2 runs (1 atoms): 8 to 182 s each on 16 vCPUs (AMD EPYC).", "all-electron runs of the pair at each distance in PySCF: a search of its configurations in r²SCAN, and then LDA, PBE0, ωB97M-V, Hartree–Fock, MP2 and CCSD(T) (2 atoms): 1,300 s on 32 vCPUs (AMD EPYC).", "a search of the pair's configurations, in all-electron Hartree–Fock in PySCF (2 atoms): 211 s on 16 vCPUs (AMD EPYC).", "all-electron r²SCAN single points without spin in PySCF, of the pair and its atoms (2 atoms): 66 s on 16 vCPUs (AMD EPYC)."]}